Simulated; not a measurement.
{"formula": "RbFe(CO3)2", "space_group": "R-3", "property": "altermagnetism and spin splitting", "method": {"name": "r²SCAN+U (U = 2.5 eV on Fe)", "program": "dft", "known_error": "Its classing of a given order agreed with a second analysis for all 137 antiferromagnets in our tests, so it is as sure as the calculated order and structure."}, "notes": ["These values belong to the calculated collinear order, which may well not be the real one, and another order would have others.", "The remaining notes are on the crystal's structure and ground state.", "A non-collinear magnetic order, of which none was calculated, may be lower.", "In our tests on oxides, the gap in r²SCAN with a U missed measured ones by 0.5 eV on average, and was about as often too wide as too narrow.", "r²SCAN+U can choose the wrong magnetic order, or give one to a crystal that really has none."], "structure": {"cell": {"a": 4.865, "c": 19.132}, "sites": [["Rb", "3a", 0, 0, 0], ["Fe", "3b", 0, 0, 0.5], ["C", "6c", 0, 0, 0.2254], ["O", "18f", 0.0452, 0.437, 0.8941]], "relaxed_in": "r²SCAN+U (U = 2.5 eV on Fe)", "starting_structure": "a calculated one, made by putting other elements into a structure from the Materials Project or the Crystallography Open Database and relaxing it with the learned potential PET-OMat"}, "values": {"is_altermagnet": false, "largest_spin_moment_within_a_sphere_μB": 4.06}, "ground_state": {"method": "r²SCAN+U", "program": "dft", "energy_above_hull_meV_per_atom": 0, "magnetic_order": "antiferromagnetic"}, "notes_on_the_results": {"notes": ["In the calculated order, spins are opposed in 2/3 of the Fe–Fe pairs at 4.87 Å and in 1/3 at 6.97 Å. The real crystal's pattern can be another.", "It isn't an altermagnet, since a translation takes one spin's atoms to the other's, which makes the two spins' bands the same at every k-point. None of the orders that were searched is one."]}}